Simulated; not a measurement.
{"formula": "Ag3SbTe4", "space_group": "C2/m", "property": "band gap", "method": {"name": "HSE06, without phonons or spin–orbit coupling, but for the values that name the coupling", "program": "dft", "known_error": "In our tests HSE06 closed several narrow gaps, of up to 0.3 eV, and an optical one of 0.75 eV. A zero can also be false where the real crystal has a lower symmetry."}, "notes": ["The calculation keeps the crystal's symmetry, so it could miss a gap that needs orbitals or charges to order, or atoms to pair."], "caution": "The crystal's structure or ground state is in some doubt; see the notes after the results.", "structure": {"cell": {"a": 11.75, "b": 8.359, "c": 4.264, "beta": 90.61}, "sites": [["Ag", "2a", 0, 0, 0], ["Ag", "4f", 0.25, 0.25, 0.5], ["Sb", "2b", 0, 0.5, 0], ["Te", "4h", 0, 0.2413, 0.5], ["Te", "4i", 0.2449, 0, 0.9336]], "relaxed_in": "r²SCAN+rVV10", "starting_structure": "a calculated one from the Alexandria database"}, "values": {"band_gap_eV": 0.0, "band_gap_with_spin_orbit_eV": 0.0}, "ground_state": {"method": "r²SCAN+rVV10", "program": "dft", "energy_above_hull_meV_per_atom": 22, "band_gap_eV": 0.0, "band_gap_with_spin_orbit_eV": 0.0, "magnetic_order": "none"}, "notes_on_the_results": {"notes": ["When HSE06 is made self-consistent with spin–orbit coupling, there is still no gap.", "The remaining notes are on the crystal's structure and ground state.", "Learned potentials relaxed some other structures of this formula and put them higher, and DFT didn't calculate them, so one may still be lower."]}, "run_times": {"this_property": ["HSE06 single point with band energies (8 atoms, 105 k-points, bands at 14 k-points): 3.0 min on 16 vCPUs (AMD EPYC).", "HSE06 single point (8 atoms, 105 k-points): 79 s on 16 vCPUs (AMD EPYC).", "r²SCAN+SOC single point with band energies (8 atoms, 120 k-points, with a search for the band edges over many further k-points): 34 s on 16 vCPUs (AMD EPYC).", "HSE06+SOC single point with band energies (8 atoms, 105 k-points, bands at 4 k-points): 15 min on 32 vCPUs (AMD EPYC).", "r²SCAN single point (8 atoms, 48 k-points): 6 s on 4 vCPUs (Intel Xeon 6975P-C).", "r²SCAN single point (8 atoms, 432 k-points): 13 s on 16 vCPUs (AMD EPYC).", "r²SCAN single point with band energies (8 atoms, 240 k-points, bands at 271 k-points): 18 s on 16 vCPUs (AMD EPYC).", "Together these used 9.7 vCPU-hours."]}}